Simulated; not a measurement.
{"formula": "Sr8Au2Sn", "space_group": "C2/m", "property": "Mössbauer parameters", "of": {"nucleus": "119Sn"}, "method": {"name": "r²SCAN", "program": "dft", "known_error": "In our tests its isomer shifts missed 27 measured ones by 0.12 mm/s on average, and its splittings were typically a quarter off, and too large for tin(II)."}, "notes": ["The parameters are for atoms at rest. Velocities are for the γ ray of 23.87 keV. The splitting has the sign of eQVzz, for the excited level's tabulated quadrupole moment Q of −132 mb (Stone, IAEA, INDC(NDS)-0833, 2021).", "The isomer shift is against CaSnO₃ or SnO₂, from the density at the nucleus by a straight line that is fitted to the measured shifts of 27 sites. How well it ranks similar crystals hasn't been tested.", "Spin–orbit coupling is left out, which can move the gradients at and beside Au and Sn. In our tests it moved some heavy elements' by next to nothing, and Bi's in Bi₂Se₃ by over half."], "values": {"sites": {"Sn": {"isomer_shift_mm_per_s": 1.94, "quadrupole_splitting_mm_per_s": -0.84, "Vzz_1e21_V_per_m2": 9.26, "asymmetry": 0.78, "Vzz_axis": "along c"}}}, "structure": {"cell": {"a": 10.037, "b": 14.649, "c": 6.01, "beta": 103.81}, "sites": [["Sr", "4g", 0, 0.241, 0], ["Sr", "4i", 0.3727, 0, 0.1964], ["Sr", "8j", 0.1935, 0.132, 0.586], ["Au", "4h", 0, 0.3156, 0.5], ["Sn", "2a", 0, 0, 0]], "relaxed_in": "r²SCAN", "starting_structure": "a calculated one from the Alexandria database"}, "ground_state": {"method": "r²SCAN", "program": "dft", "energy_above_hull_meV_per_atom": 102, "magnetic_order": "none"}, "notes_on_the_results": {"notes": ["By Löwdin's projections, Sn's valence shell holds 1.42 s and 3.31 p electrons, of which the p orbital along the axis of Vzz holds 1.04 electrons, and the two across it 1.14 each on average. These counts move charge from anions to cations, so they compare only between sites with like neighbours, and to about 0.03 electron. In our tests an imbalance of under 0.2 electron followed the gradient poorly. In a few test crystals an s electron was worth about +3.6 mm/s of shift, and a p electron −0.4."]}, "run_times": {"this_property": ["r²SCAN single point with electric field gradients, 2 runs (11 atoms): 12 s (216 k-points) and 47 s (441 k-points) on 16 vCPUs.", "r²SCAN single point (11 atoms, 216 k-points): 13 s on 16 vCPUs (AMD EPYC).", "Together these used 19 vCPU-minutes."]}}